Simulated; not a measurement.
{"formula": "GdNbO4", "space_group": "I4_1/a", "property": "infrared spectrum", "method": {"name": "r²SCAN, from the harmonic vibrations at Γ and the Born charges, with those charges from Berry phases, and with the electronic permittivity in HSE06", "program": "dft", "known_error": "In our tests of r²SCAN on 200 measured infrared and Raman lines of 41 crystals, half of the frequencies were within 1.6% and nine in ten within 7%, soft ones worst, but no intensity was compared with a measurement; none of those tests was on a magnet."}, "notes": ["In our tests HSE06's electronic permittivity was 5% below the measured one in MnO, and 7 to 25% below PBEsol+U's in four oxides.", "By symmetry, the optical modes are 3Ag + 5Bg + 5Eg, seen in Raman spectra alone; 4Au + 4Eu, seen in infrared spectra alone; and 3Bu, seen in neither.", "Only a few kinds of bond are examined in naming a mode's motion, so it may also stretch others.", "The lines are at their harmonic, transverse frequencies. Stability away from Γ wasn't calculated. Intensities are areas, averaged over directions and for a mole of the formula as it's written. A relative one has the largest as 100, and is null where symmetry forbids the line. Brackets give the direction of the field that is absorbed. Only the main shares of the kinetic energy are given.", "The remaining notes are on the crystal's structure and ground state.", "In a wide-gap oxide of Ti, V, Nb, Ta, Mo or W, the gap in r²SCAN is typically 0 to 15% below the measured edge of absorption, by our tests.", "r²SCAN can choose the wrong magnetic order, or give one to a crystal that really has none."], "values": {"infrared_active_lines": 8, "strongest_line_cm-1": 642, "its_intensity_km_per_mol": 3190, "total_intensity_km_per_mol": 6434, "highest_polar_longitudinal_frequency_cm-1": 840, "lines": [{"frequency_cm-1": 100, "symmetry": "Bg", "relative_intensity": null, "raman_active": true, "kinetic_energy": "Nb 58%, O 22%, Gd 20%", "motion": "shifts NbO₄ groups"}, {"frequency_cm-1": 122, "symmetry": "Eg", "relative_intensity": null, "raman_active": true, "kinetic_energy": "Gd 86%"}, {"frequency_cm-1": 133, "symmetry": "Eu (⊥ c)", "relative_intensity": 13, "raman_active": false, "kinetic_energy": "O 89%", "motion": "bends NbO₄ groups"}, {"frequency_cm-1": 143, "symmetry": "Au (∥ c)", "relative_intensity": 0, "raman_active": false, "kinetic_energy": "Nb 51%, Gd 32%, O 17%"}, {"frequency_cm-1": 166, "symmetry": "Bg", "relative_intensity": null, "raman_active": true, "kinetic_energy": "Gd 78%"}, {"frequency_cm-1": 182, "symmetry": "Eg", "relative_intensity": null, "raman_active": true, "kinetic_energy": "Nb 59%, O 29%", "motion": "shifts NbO₄ groups"}, {"frequency_cm-1": 186, "symmetry": "Eu (⊥ c)", "relative_intensity": 13, "raman_active": false, "kinetic_energy": "Gd 47%, Nb 34%, O 19%"}, {"frequency_cm-1": 203, "symmetry": "Au (∥ c)", "relative_intensity": 13, "raman_active": false, "kinetic_energy": "O 82%, Gd 18%", "motion": "bends NbO₄ groups"}, {"frequency_cm-1": 236, "symmetry": "Ag", "relative_intensity": null, "raman_active": true, "kinetic_energy": "O 100%", "motion": "turns NbO₄ groups"}, {"frequency_cm-1": 271, "symmetry": "Bu", "relative_intensity": null, "raman_active": false, "kinetic_energy": "O 100%", "motion": "turns NbO₄ groups"}, {"frequency_cm-1": 314, "symmetry": "Ag", "relative_intensity": null, "raman_active": true, "kinetic_energy": "O 100%", "motion": "bends NbO₄ groups"}, {"frequency_cm-1": 335, "symmetry": "Eg", "relative_intensity": null, "raman_active": true, "kinetic_energy": "O 86%", "motion": "turns NbO₄ groups"}, {"frequency_cm-1": 339, "symmetry": "Eu (⊥ c)", "relative_intensity": 17, "raman_active": false, "kinetic_energy": "O 94%", "motion": "turns NbO₄ groups"}, {"frequency_cm-1": 339, "symmetry": "Bg", "relative_intensity": null, "raman_active": true, "kinetic_energy": "O 88%", "motion": "bends NbO₄ groups"}, {"frequency_cm-1": 418, "symmetry": "Eg", "relative_intensity": null, "raman_active": true, "kinetic_energy": "O 98%", "motion": "bends NbO₄ groups"}, {"frequency_cm-1": 431, "symmetry": "Bg", "relative_intensity": null, "raman_active": true, "kinetic_energy": "O 98%", "motion": "bends NbO₄ groups"}, {"frequency_cm-1": 448, "symmetry": "Au (∥ c)", "relative_intensity": 12, "raman_active": false, "kinetic_energy": "O 93%", "motion": "bends NbO₄ groups"}, {"frequency_cm-1": 518, "symmetry": "Bu", "relative_intensity": null, "raman_active": false, "kinetic_energy": "O 100%", "motion": "bends NbO₄ groups"}, {"frequency_cm-1": 640, "symmetry": "Au (∥ c)", "relative_intensity": 33, "raman_active": false, "kinetic_energy": "O 87%", "motion": "stretches Nb–O antisymmetrically"}, {"frequency_cm-1": 642, "symmetry": "Eu (⊥ c)", "relative_intensity": 100, "raman_active": false, "kinetic_energy": "O 77%, Nb 22%", "motion": "stretches Nb–O antisymmetrically"}, {"frequency_cm-1": 681, "symmetry": "Eg", "relative_intensity": null, "raman_active": true, "kinetic_energy": "O 84%, Nb 16%", "motion": "stretches Nb–O antisymmetrically"}, {"frequency_cm-1": 709, "symmetry": "Bg", "relative_intensity": null, "raman_active": true, "kinetic_energy": "O 80%, Nb 20%", "motion": "stretches Nb–O antisymmetrically"}, {"frequency_cm-1": 798, "symmetry": "Bu", "relative_intensity": null, "raman_active": false, "kinetic_energy": "O 100%", "motion": "stretches Nb–O symmetrically"}, {"frequency_cm-1": 803, "symmetry": "Ag", "relative_intensity": null, "raman_active": true, "kinetic_energy": "O 100%", "motion": "stretches Nb–O symmetrically"}]}, "structure": {"origin_choice": 2, "cell": {"a": 5.25, "c": 11.139}, "sites": [["Gd", "4a", 0, 0.25, 0.125], ["Nb", "4b", 0, 0.25, 0.625], ["O", "16f", 0.1732, -0.0018, 0.2863]], "relaxed_in": "r²SCAN", "starting_structure": "a calculated one from the Open Quantum Materials Database"}, "ground_state": {"method": "r²SCAN", "program": "dft", "energy_above_hull_meV_per_atom": 0, "magnetic_order": "antiferromagnetic"}, "notes_on_the_results": {"notes": ["The Born charges, as means over directions and each element's atoms, are 4.42 for Gd, 5.31 for Nb and −2.43 for O. A line's dipole needn't follow from the mean Born charges, since their principal values run from −3.94 to −1.47 for O."]}, "run_times": {"this_property": ["r²SCAN finite-difference Γ-point phonons with their ground state (12 atoms, 75 k-points, spin-polarised): 4.3 min on 16 vCPUs (AMD EPYC).", "r²SCAN single point with Berry-phase polarisation, 3 runs (12 atoms, 5×5×5 k-mesh, spin-polarised): 61 to 99 s each on 4 vCPUs (AMD EPYC), summing to 4.2 min.", "r²SCAN single point with Berry-phase polarisation, 8 runs (12 atoms, 5×5×5 k-mesh, spin-polarised): 40 to 58 s each on 16 vCPUs (AMD EPYC), summing to 6.2 min.", "HSE06 single point (12 atoms, 16 k-points, spin-polarised): 16 s on 16 vCPUs (AMD EPYC).", "HSE06 DFPT permittivity and Born charges with their ground state (12 atoms, 16 k-points, spin-polarised): 4.2 min on 16 vCPUs (AMD EPYC).", "Together these used 4.3 vCPU-hours."]}}